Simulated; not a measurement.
{"title": "I• breaking the last Ge–Ge back bond of (*Ge)GeI₃, on Ge(111), with one H on each top Ge atom (after 2 HI)", "sort": "a radical's attack on the last back bond", "process": "chemical etching, by neutral molecules or atoms in a vacuum, with no ions, light or solvent", "equation": "(*Ge)GeI₃ + I(g) → *Ge• + GeI₄(g)", "notation": "A star marks an atom that is bound to the rest of the solid, a dot a dangling bond, and (g) one molecule or atom in the gas.", "surface": "Ge(111), with one H on each top Ge atom. On the reacting Ge atom, I took the place of H. The surface had already been through (*Ge)₃GeI + HI(g) → (*Ge)₂GeI₂ + *GeH. Then came (*Ge)₂GeI₂ + HI(g) → (*Ge)GeI₃ + *GeH. Each earlier step gave the lowest such product that a search found, whatever its barrier.", "molecules": ["I, iodine atom"], "series": [{"series": "A radical breaks one of a surface atom's bonds (the etchant: I; the atom's end groups: I₃; the atom's bonds to the solid: 1; the atom that the radical attacks: the reacting one; the earlier steps: 2 × HI; the kind of bond: one to the solid)", "what_changes": "the surface and its site", "here": "Ge(111), with one H on each top Ge atom; site 1; (*Ge)GeI₃; bond to *Ge (a back bond)"}, {"series": "A radical breaks one of a surface atom's bonds (the etchant: I; the surface: Ge(111), with one H on each top Ge atom; the site: 1; the atom's end groups at first: I; the atom that the radical attacks: the reacting one; the kind of bond: one to the solid; the earlier steps' gas: HI)", "what_changes": "the number of earlier steps on that atom", "here": "2, (*Ge)GeI₃, bond to *Ge (a back bond)"}, {"series": "A radical breaks one of a surface atom's bonds (the etchant: X; the surface: Ge(111), with one H on each top Ge atom; the site: 1; the bond: to *Ge (a back bond); the atom's end groups: X₃; the atom's bonds to the solid: 1; the atom that the radical attacks: the reacting one; the earlier steps: 2 × HX)", "what_changes": "the halogen X", "here": "I"}], "method": {"slab": "The slab was cut from the bulk crystal, with 3 bilayers and an H-capped back. The lowest bilayer and its H are held. For this record DFT relaxed all but the 27 held atoms of the slab's 76 (Ge₅₄H₁₉I₃), in a periodic cell of 12.00 by 12.00 Å at 120° (1.25 nm²) that is 25 Å high.", "dft": "Plane-wave PAW DFT, with a cutoff of 510 eV (around which the plane waves fade out), a 2×2 mesh of k-points shifted from Γ by 0.5 and 0.5 of a step, Gaussian smearing of 0.01 eV and a dipole correction. Each gas is one molecule in a box, at the same cutoff. Structures were converged on r²SCAN+rVV10's own forces, to 0.03 eV/Å unless a doubt says otherwise, by our optimiser, in which a learned potential only chooses the next point. Each energy is then a single point with a search for lower electronic states, magnetic ones included. The values in HSE06-D3(BJ), rev-vdW-DF2 and RPBE are such single points on r²SCAN+rVV10's structures, and not those methods' own minima or saddles. RPBE has no dispersion term, so can put a state that dispersion binds, as it does a large adsorbed molecule, far too high.", "search": "Paths were searched with the potential PET-MAD (PET-MAD-S 1.6, learned from r²SCAN without spin), with D3(BJ) added. From 1 choice of reacting atoms it relaxed 80 poses with the bonds half made, tried to climb from 1 of them to saddles, and drove the bonds from 26 other starts, and found 0 paths. A path, or another reaction altogether, may exist. Beside those counts, a second search from 21 new starts, with another learned potential, offered DFT no further path. Paths that begin after some other reaction were refused. The lowest product was also sought by a second search, from new starts. In a further try DFT led the etchant to the bond along 5 open lines, which PET-MAD had helped to choose. On a line, one of the etchant's atoms was held near points 0.2 Å apart while the rest relaxed roughly, and was then let go. Saddles were sought freely from the humps of any line that ended as asked. Of 5 starts, 1 gave the step's new bonds with no other change, and 4 took the etchant to another atom or bond. On 1 line of the former, the saddle that was found led elsewhere. That gave no whole path that could be used.", "zero_point_terms": "They are harmonic, from the vibrations of 11 atoms at and around the reacting bonds, with all the others held.", "warnings": "The optimiser's points go through the program's interface for dynamics, which can warn of a trajectory's energy whenever the search jumps to an unrelated structure. A real change of electronic state at a given structure shows against its single point, and is then listed as a doubt."}, "known_errors": ["For five abstractions of H from silanes and germane by H or Br atoms in the gas, whose measured activation energies are 0.03 to 0.22 eV, r²SCAN+rVV10 and HSE06-D3(BJ) gave no barrier, and CCSD(T) on r²SCAN+rVV10's paths was 67% too low, so all missed our mark. The highest step of one atom's removal didn't predict the measured activation energies of eight whole etches of Si and SiO₂, and missed our mark. Three of those, all by halogens or their atoms, had a stage for which no path to a stable product was found, and the other five were off by 0.8 eV on average (about 80%).", "In a random 44 steps with a whole barrier, a harder search from another seed moved that by a mean 0.04 eV (3%), and lowered no highest saddle by over 0.05 eV, but in two it found only a barrier 0.3 or 0.5 eV (5 or 48%) higher. Of eight with a partial or stray path, it lowered one by 1.05 eV (75% of those barriers' mean). Of 11 with no barrier, it gave a saddle in one. ", "Energies are electronic ones, extrapolated to no smearing, with no zero-point, thermal or entropy terms and no spin–orbit coupling. They hold for this slab and coverage, and the slab's size wasn't varied for this case.", "A surface that earlier steps prepared may not be in its lowest form. ", "So the lack of a path doesn't show that this step is hard.", "The earlier steps leave the group in a pit, where its neighbours' new atoms can press on it, and its leaving relieves that strain. "], "doubts": ["Semilocal DFT spreads an unpaired electron too widely, which usually lowers a radical's barriers, and can remove them.", "Spin–orbit coupling is left out. It lowers a free halogen atom more than a bound one, so energies from the gas are too low, slightly for Cl and most for I.", "Some of these results are doubtful; see the notes after them."], "reacting_bonds": {"mechanism_searched": "The radical binds to the reacting Ge atom, and the bond parts. An attack on the bond's other atom is another step.", "where_the_product's_search_began": "directly", "bonds_to_form": ["Ge46–I77"], "bonds_to_break": ["Ge46–Ge39"]}, "outcome": "No path for this step was found, so the barrier is unknown. The search ended thus: “The search with the potential found no path.” The product is the lowest that a separate search with the potential found, relaxed by DFT. One line along which DFT led the etchant did end with the step's bonds made and parted, though it gave no saddle that leads there. In r²SCAN+rVV10 its rough points rose by up to 0.66 eV, and its top lay at +0.01 eV from the reactants apart. So from that line's start the barrier is probably no higher than that rise.", "values": [{"quantity": "barrier", "definition": "No path was found.", "eV": null}, {"quantity": "reaction energy", "definition": "The energy of the products apart less that of the reactants apart. It's negative where the step releases energy.", "eV": {"r²SCAN+rVV10": -1.08, "HSE06-D3(BJ)": -0.63, "rev-vdW-DF2": -1.22, "RPBE": -2.15}, "agreement": "The slab's 3 methods with dispersion agree on the sign, and span 0.59 eV, or 55% of r²SCAN+rVV10's value. RPBE, without dispersion, has the same sign as r²SCAN+rVV10.", "zero_point_term_to_add_eV": {"r²SCAN+rVV10": 0.0}}], "states": {"about": "All of these are r²SCAN+rVV10's, unless a key names another method. An atom's number is its place in the cell, and a bonded neighbour is any atom within about 1.3 times the sum of the covalent radii, which at a saddle can be a mere contact. Stiff vibrations are the harmonic ones above 1300 cm⁻¹, of the atoms around the reacting bonds alone. Bader's charges are left out where their basins were doubtful, and on a slab with covalent bonds between like atoms, where their signs can mislead. Löwdin's are on another scale, and are too positive by the electrons that their orbitals miss, as their mean shows. Atoms' moments are Hirshfeld's. A slab's gap and edges are those of the whole thin slab at its k-points, surface states and underside included, so they aren't the material's own. Those points omit Γ, so they can overstate even the slab's gap, and serve only to compare states. Where a molecule has no bound empty level, its LUMO is a state of its box. The dipole is the whole cell's, and is positive where its positive end is on top.", "in_order": [{"state": "the surface before the step", "is": "a minimum", "lengths_Å": {"Ge46–Ge39": 2.65}, "stiff_vibrations_per_cm": [2079, 2083], "bonded_neighbours_Å": {"Ge39": "Ge48 2.45, Ge54 2.45, Ge30 2.60, Ge46 2.65", "Ge46": "I73 2.56, I75 2.56, I72 2.60, Ge39 2.65"}, "loewdin_charges_e": {"Ge39": 0.05, "Ge46": 0.25, "mean of all atoms": 0.03}, "gap_eV": {"r²SCAN+rVV10": 0.75, "HSE06-D3(BJ)": 1.11}, "band_edges_from_the_vacuum_eV": {"r²SCAN+rVV10": {"highest_filled": -5.37, "lowest_empty": -4.63}, "HSE06-D3(BJ)": {"highest_filled": -5.55, "lowest_empty": -4.44}}, "dipole_e_Å": -0.44}, {"state": "the arriving gas", "is": "an atom of I", "bonded_neighbours_Å": {"I77": "none"}, "loewdin_charges_e": {"I77": 0.01, "mean of all atoms": 0.01}, "moments_muB": {"molecule": 1.0, "I77": 1.0}}, {"state": "the surface after the step", "is": "a minimum", "stiff_vibrations_per_cm": [2029, 2034], "bonded_neighbours_Å": {"Ge39": "Ge48 2.44, Ge30 2.45, Ge54 2.46"}, "loewdin_charges_e": {"Ge39": -0.04, "mean of all atoms": 0.03}, "gap_eV": {"r²SCAN+rVV10": 0.0, "HSE06-D3(BJ)": 0.0}, "dipole_e_Å": -0.03}, {"state": "the leaving gas", "is": "a molecule of GeI₄", "lengths_Å": {"Ge46–I77": 2.51}, "bonded_neighbours_Å": {"Ge46": "I72 2.51, I77 2.51, I73 2.51, I75 2.51", "I77": "Ge46 2.51"}, "loewdin_charges_e": {"Ge46": 0.4, "I77": -0.04, "mean of all atoms": 0.05}, "homo_lumo_gap_eV": {"r²SCAN+rVV10": 2.75, "HSE06-D3(BJ)": 3.45}}]}, "structures": {"about": "Positions in Å of the reacting groups and the atoms that hold them, with the vacuum along +z. The minima and saddles are r²SCAN+rVV10's. The slab is periodic in its plane, so two bonded atoms may be printed a cell apart.", "the surface before the step": "Ge30 4.00 4.69 11.80; Ge39 4.00 4.41 14.39; Ge46 4.00 5.42 16.84; Ge48 6.15 3.34 14.87; Ge54 1.86 3.34 14.87; I72 4.01 3.21 18.20; I73 2.03 6.69 17.89; I75 5.96 6.71 17.87", "the surface after the step": "Ge30 4.00 4.62 11.69; Ge39 4.01 4.79 14.13; Ge48 5.95 3.50 14.83; Ge54 2.03 3.50 14.84"}, "notes_on_the_results": {"doubts": ["In the surface after the step the total moment doesn't fit the number of electrons, since levels are partly filled over the k-points. That is no true spin state of one reacting site."]}, "run_times": ["r²SCAN+rVV10 relaxation, with the learned potential PET-MAD choosing the steps, 13 runs (72 to 77 atoms): 49 to 1,039 s each on 16 vCPUs (AMD EPYC, Intel Xeon).", "r²SCAN+rVV10 single point, with a search for lower electronic states, 16 runs (72 to 77 atoms): 160 to 1,021 s each on 16 vCPUs (AMD EPYC, AMD EPYC 9755, Intel Xeon).", "search for the lowest product with the learned potential PET-MAD and D3(BJ), 3 runs (74 to 77 atoms): 84 to 202 s each on 16 vCPUs (AMD EPYC, Intel Xeon).", "r²SCAN+rVV10 relaxation of a molecule in the DFT code, with the learned potential PET-MAD choosing the steps, 4 runs (1 to 5 atoms): 13 to 49 s each on 8 vCPUs (AMD EPYC, AMD EPYC 9755).", "r²SCAN+rVV10 single point of a molecule in the DFT code, with a search for lower electronic states, 4 runs (1 to 5 atoms): 13 to 74 s each on 8 vCPUs (AMD EPYC, Intel Xeon).", "relaxations with the learned potential PET-MAD and D3(BJ) (76 atoms): 192 s on 8 vCPUs (AMD EPYC).", "search for the step's paths with the learned potential PET-MAD and D3(BJ), 2 runs (77 atoms): 3,391 to 6,059 s each on 16 vCPUs (AMD EPYC).", "starts for a second search with the learned potential PET-MAD and D3(BJ), 2 runs (77 atoms): 105 to 152 s each on 8 vCPUs (AMD EPYC, Intel Xeon).", "searches for saddles and their ends with a learned potential, and not DFT, 2 runs (77 atoms): 18 to 19 s each on one shared H100.", "first guesses at the step's saddles with the learned potential PET-MAD and D3(BJ) (77 atoms): 131 s on 16 vCPUs (AMD EPYC).", "relaxations with a learned potential, and not DFT (72 atoms): 6 s on one shared H100.", "checks of the proposed structures with the learned potential PET-MAD and D3(BJ) (77 atoms): 39 s on 8 vCPUs (AMD EPYC).", "rev-vdW-DF2 single point of a molecule in the DFT code, with a search for lower electronic states, 2 runs (1 to 5 atoms): 21 to 57 s each on 8 vCPUs (AMD EPYC, AMD EPYC 9755).", "RPBE single point of a molecule in the DFT code, with a search for lower electronic states, 2 runs (1 to 5 atoms): 13 to 26 s each on 8 vCPUs (AMD EPYC, AMD EPYC 9755).", "HSE06-D3(BJ) single point of a molecule in the DFT code, with a search for lower electronic states, 2 runs (1 to 5 atoms): 38 to 60 s each on 8 vCPUs (AMD EPYC, AMD EPYC 9755).", "rev-vdW-DF2 single point, with a search for lower electronic states, 2 runs (72 to 76 atoms): 117 to 254 s each on 16 vCPUs (AMD EPYC, Intel Xeon).", "RPBE single point, with a search for lower electronic states, 2 runs (72 to 76 atoms): 76 to 124 s each on 16 vCPUs (AMD EPYC).", "HSE06-D3(BJ) single point, with a search for lower electronic states, 2 runs (72 to 76 atoms): 20 to 22 s each on one H100.", "r²SCAN+rVV10 force constants by finite differences in the DFT code, 6 runs (72 to 77 atoms): 488 to 2,209 s each on 16 vCPUs (AMD EPYC, Intel Xeon, Intel Xeon 6975P-C).", "r²SCAN+rVV10 force constants by finite differences in the DFT code, 2 runs (1 to 5 atoms): 93 to 137 s each on 8 vCPUs (AMD EPYC, AMD EPYC 9755).", "single points on a second search's paths with the learned potential PET-MAD and D3(BJ) (77 atoms): 47 s on 4 vCPUs (Intel Xeon).", "r²SCAN+rVV10 search for saddles and their ends in the DFT code, with the learned potential PET-MAD choosing the steps (77 atoms): 4,293 s on 16 vCPUs (AMD EPYC).", "rev-vdW-DF2 single points on 3 structures in the DFT code, with a search for lower electronic states (77 atoms): 352 s on 16 vCPUs (AMD EPYC).", "RPBE single points on 3 structures in the DFT code, with a search for lower electronic states (77 atoms): 424 s on 16 vCPUs (AMD EPYC).", "HSE06-D3(BJ) single points on 3 structures in the DFT code, with a search for lower electronic states (77 atoms): 122 s on one H100.", "single points of a molecule or a capped cluster in HSE06-D3(BJ), ωB97M-V, r²SCAN+rVV10, in a triple-zeta basis, in the DFT code, 2 runs (1 to 26 atoms): 7 to 71 s each on 8 vCPUs (AMD EPYC, AMD EPYC 9755).", "single points of a molecule or a capped cluster in HSE06-D3(BJ), ωB97M-V, r²SCAN+rVV10, in a triple-zeta basis, in the DFT code (27 atoms): 101 s on 16 vCPUs (AMD EPYC).", "search for open lines to the bond with the learned potential PET-MAD and D3(BJ) (77 atoms): 246 s on 16 vCPUs (AMD EPYC).", "r²SCAN+rVV10 search for a direct attack in the DFT code, with the learned potential PET-MAD choosing the steps, 5 runs (77 atoms): 1,708 to 12,046 s each on 16 vCPUs (AMD EPYC, AMD EPYC 9755, Intel Xeon 6975P-C, Intel Xeon Platinum 8375C)."]}